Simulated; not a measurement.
{"fragment": "H", "formula": "H", "covered_by": "CH3*, 8 in the cell, or 7.6 a nm²", "face": "δ-Ni₂Si(100)", "about": "Part of a network of reactions for the thermal atomic layer deposition of Ni2Si on itself. The slab was cut from the crystal at rev-vdW-DF2's lattice (a = 5.016, b = 3.715, c = 7.040 Å), and is 6.9 Å thick, with its lowest 44% of atoms held and Ni outermost. In rev-vdW-DF2 it had the lowest surface energy, by only 1 to 3%, of 57 endings of 9 low-index faces that aren't polar, each in its smallest cell, at chemical potentials midway between those of the film's equilibria with its two neighbouring solids. In rev-vdW-DF2's tests of this slab with Cl, CO and an adatom, a finer k-mesh than the energies' moved an energy of adsorption by up to 0.007 eV (0.5%), a wider cell (where the site was the same) by 0.009 eV (0.7%), and more held layers by 0.07 eV (5.0%), where the percentages are of those energies' mean size. The film is taken to be this form of the crystal, though it may grow in another, or be amorphous.", "method": "Plane-wave PAW DFT in our DFT code. rev-vdW-DF2 made the structures and vibrations, from starts that learned potentials proposed, and r²SCAN+rVV10, optB88-vdW and RPBE are single points on those structures. optB88-vdW is close kin to rev-vdW-DF2, so their agreement shows little. RPBE has no dispersion, so it binds large fragments too weakly, to the slab and to each other. A star marks what is adsorbed. Energies are electronic, with no zero-point energy unless they say so. PET-MAD ran with D3 dispersion. The slab is Ni48Si24, with its lowest 32 atoms held, in a cell of 1.05 nm² by 22.5 Å, with a dipole correction. Its k-mesh is 2×2 shifted for structures and 3×3 for energies, which are extrapolated from a Gaussian smearing of 0.2 eV. Each energy had a search for lower electronic states. rev-vdW-DF2's also tested for a magnet, and the other methods have spin only where it found one. In a bond or a structure the slab's atoms are marked (s) and the layer's (l), and z is from the slab's highest atom under the layer alone. Atoms count as bonded within 1.22 times the sum of their covalent radii plus 0.1 Å, and hollows of different stacking aren't told apart. Wavenumbers are with the slab held still, so by the reduced mass the stretch of a bond to one of its atoms is too low, by up to about half where that atom is much the lighter. The layer is held still too, so the stretch of a heavy atom's bond to one of its light atoms can be several times too low. The layer's copies are spectators, and whatever the equation names is added to them. Every structure has that same count, which stay whole on the slab but are arranged anew, and its energy is taken against the layer alone, as its own search arranged it, which needn't be the lowest way. What is added can squeeze the spectators into the rest of a small cell, which can cost more than on a wide face at this coverage. Only a metal atom that is added, bare or in a complex, may bond to spectators, and not if one of its ligands is their like. Any other bond to one counts as another species, and so as another step. Whether such a layer would form, or last at a process's temperature, isn't tested here.", "the_layer_alone_in_rev-vdW-DF2": {"copies_by_their_bonds": {"C to 1 Ni and 1 Si": 4, "C to 2 Ni": 2, "C to 1 Ni": 2}}, "known_errors": ["Against 9 binding energies of H, O and small molecules on Ru, Rh and Ir, derived from measurements, the mean absolute error was 0.33 eV (29% of the mean size) in rev-vdW-DF2, 0.49 (43%) in r²SCAN+rVV10, 0.33 (29%) in optB88-vdW and 0.29 (25%) in RPBE. In rev-vdW-DF2, all of them were too strong. RPBE's error is mostly that of NH₃ and two alkanes, which it binds too weakly or not at all. In rev-vdW-DF2, 7 differences between them of over 0.2 eV (0.61 on average) were 25% off, and 100% had the right sign. So rev-vdW-DF2 missed our pass mark (0.2 eV and 25%, with differences under 50% off and 85% right in sign). Trends between faces are barely tested. No measured case had a halogen, a precursor or a large ligand, or was on Mo or a compound.", "That check is of clean faces. Among spectators only two values were checked, water's binding among O on Ru and CO's barrier to burning among O on Rh (with 0.44 of a layer, against the measured 0.5), and the mean absolute error was 0.18 eV (20% of the mean size) in rev-vdW-DF2, 0.33 (37%) in r²SCAN+rVV10, 0.18 (21%) in optB88-vdW and 0.27 (30%) in RPBE. These are too few for a pass.", "A lower arrangement may exist. A fragment that is no step's reactant has seldom had such a start.", "Of 161 random states and tops on covered faces, a search twice as long from another seed found one lower by over 0.1 eV for 29 (18%), by 1.12 eV at most, and only a higher one for 25. It found one for 1 of the 2 that had none.", "In 14 random cases with no spin in the narrower cells, VASP's r²SCAN+rVV10 gave the saddles' heights over their two ends within 0.008 eV of this program's on average (1.0% of their mean size), and 0.04 eV at worst."], "search": "The learned potential PET-MAD relaxed 64 starts, and then 32 changes to the lowest. Some were set aside, as a spectator rose out of contact with the slab (17 starts); a spectator broke up (2 starts). Another learned potential relaxed the lowest again. DFT relaxed 5 of the proposed structures.", "reaction": "0.5 H2(g) → H*", "its_energy_eV": {"covered": {"rev-vdW-DF2": -0.05, "r²SCAN+rVV10": -0.15, "optB88-vdW": 0.02, "RPBE": 0.12, "range": "0.27 eV, of values near zero (0.17 eV without RPBE)", "signs": "differ, but only by RPBE's"}, "clean": {"rev-vdW-DF2": -0.27, "r²SCAN+rVV10": -0.34, "optB88-vdW": -0.22, "RPBE": -0.18}}, "rise_from_the_clean_face_eV": {"rev-vdW-DF2": 0.22, "r²SCAN+rVV10": 0.19, "optB88-vdW": 0.23, "RPBE": 0.3, "range": "0.11 eV, 47% of their mean size (0.04 eV without RPBE)", "signs": "agree"}, "in_rev-vdW-DF2": {"bonded": "H to 2 Ni", "bonded_on_the_clean_face": "H to 2 Ni", "bonds_to_the_slab_Å": {"H1–Ni(s)": [1.63, 1.65]}, "bader_charge_e": -0.22, "work_function_eV": {"the_layer_alone": 4.36, "with_it": 4.35}, "wavenumbers_cm-1": "425 1051 1355", "to_the_nearest_spectators_Å": ["H1–C(l) 2.55", "H1–C(l) 2.76", "H1–C(l) 2.91"], "structure_Å": "H1 0.00 0.00 0.18; Ni(s) -0.51 0.34 -1.36; Ni(s) 1.61 -0.16 -0.05; C(l) 1.86 -0.34 1.89; C(l) -0.63 -2.53 1.07; C(l) -2.46 1.08 1.29"}, "run_times": ["a search for a fragment's layers with the learned potential PET-MAD (128 atoms): 4,449 s on 16 vCPUs (AMD EPYC).", "anneals by molecular dynamics, and relaxations with a learned potential, and not DFT (104 atoms): 88 s on one shared H100.", "relaxations with a learned potential, and not DFT, 2 runs (104 to 105 atoms): 2 s each on one shared H100.", "rev-vdW-DF2 relaxation of a slab in our DFT code, 10 runs (104 to 105 atoms): 66 to 271 s each on 16 vCPUs (AMD EPYC, Intel Xeon).", "rev-vdW-DF2 single point on a slab in our DFT code, with a search for lower electronic states, 4 runs (104 to 105 atoms): 40 to 348 s each on 16 vCPUs (AMD EPYC, Intel Xeon).", "a search for a fragment's poses with the learned potential PET-MAD (73 atoms): 54 s on 16 vCPUs (AMD EPYC).", "a search for a fragment's poses among spectators with the learned potential PET-MAD (105 atoms): 343 s on 16 vCPUs (AMD EPYC).", "r²SCAN+rVV10 single point on a slab in our DFT code, with a search for lower electronic states, 2 runs (104 to 105 atoms): 135 to 223 s each on 16 vCPUs (AMD EPYC).", "optB88-vdW single point on a slab in our DFT code, with a search for lower electronic states, 2 runs (104 to 105 atoms): 74 to 144 s each on 16 vCPUs (AMD EPYC, Intel Xeon).", "RPBE single point on a slab in our DFT code, with a search for lower electronic states, 2 runs (104 to 105 atoms): 50 to 66 s each on 16 vCPUs (AMD EPYC, Intel Xeon).", "rev-vdW-DF2 force constants of an adsorbate by finite differences in our DFT code (105 atoms): 69 s on 16 vCPUs (AMD EPYC)."]}